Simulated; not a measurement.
{"formula": "RbIn3S5", "space_group": "P2/m", "property": "relaxed structure and formation energy", "method": {"name": "r²SCAN+rVV10", "program": "dft", "known_error": "On compounds with a large volume per atom in our tests, it missed measured formation enthalpies by 0.06 eV per atom and volumes by 1.7% on average. Its competing phases and elements may have used any of our builds. Put on one zero, their energies agreed within 0.13 meV per atom in nine of ten, but about one magnetic run in fifty ended in another state."}, "notes": ["A learned potential took the relaxation's first steps, and DFT finished it. No distortion of lower symmetry was looked for, except any that an order of spins or orbitals brings, so the crystal may be unstable against one.", "The hull is built from a list of measured and predicted phases of these elements, in the same method. Most of those were relaxed by a learned potential and then loosely by DFT, which in a few left the potential's cell as it was.", "A label such as Rb1 counts that element's sites, in the structure's order.", "The formation energy is relative to bcc Rb, fcc In and orthorhombic S₈.", "Our list of phases has no other structure of this formula, so none was compared.", "The gap in r²SCAN+rVV10 is typically 20 to 30% too narrow, by our tests."], "values": {"formation_energy_eV_per_atom": -0.972, "energy_above_hull_meV_per_atom": 0, "cohesive_energy_eV_per_atom": 3.66, "band_gap_eV": 1.59, "gap_is_direct": true, "least_direct_gap_eV": 1.59, "density_g_per_cm3": 4.44, "volume_Å3_per_atom": 24.53, "magnetic_order": "none", "dimensions_of_bonding": 3, "is_polar": false, "nearest_neighbours_Å": {"In–S": 2.45, "Rb–S": 3.42}, "neighbours": {"Rb1": "10 S (4 at 3.57, 4 at 3.60 and 2 at 3.73 Å)", "Rb2": "9 S at 3.42 to 3.66 Å", "In1 and In5": "6 S at 2.57 to 2.64 Å [InS₆ octahedron, angles 87 to 95°]", "In2": "6 S (5 at 2.54 to 2.62 and 1 at 2.99 Å)", "In3": "6 S at 2.53 to 2.83 Å [InS₆ octahedron, uneven bonds, angles 84 to 100°]", "In4": "4 S (2 at 2.45 and 2 at 2.50 Å) [InS₄ tetrahedron, angles 89 to 117°]", "S1": "6 In (2 at 2.64 and 4 at 2.83 Å)", "S2 and S5": "3 In at 2.53 to 2.62 Å and 2 Rb at 3.42 to 3.52 Å", "S3": "4 In (1 at 2.60, 2 at 2.61 and 1 at 2.99 Å) and 1 Rb at 3.73 Å", "S4": "2 In at 2.45 Å (101° apart) and 4 Rb (2 at 3.55 and 2 at 3.66 Å)", "S6 and S8": "3 In at 2.50 to 2.59 Å and 2 Rb at 3.57 to 3.60 Å", "S7": "4 In (1 at 2.57, 2 at 2.62 and 1 at 2.63 Å) and 1 Rb at 3.64 Å"}, "shortest_distances_of_other_pairs_Å": {"In–In": 3.72, "Rb–Rb": 3.79}, "lowest_mixture_of_other_formulas": [{"formula": "RbIn5S8", "space_group": "C2/m", "share_of_atoms": 0.778, "formation_energy_eV_per_atom": -0.904, "structure_is_from": "the Materials Project"}, {"formula": "RbInS2", "space_group": "C2/c", "share_of_atoms": 0.222, "formation_energy_eV_per_atom": -1.177, "structure_is_from": "the Materials Project"}], "energy_above_that_mixture_meV_per_atom": -7}, "structure": {"cell": {"a": 12.337, "b": 3.786, "c": 15.347, "beta": 112.49}, "sites": [["Rb", "1a", 0, 0, 0], ["Rb", "2n", 0.3628, 0.5, 0.5733], ["In", "1f", 0, 0.5, 0.5], ["In", "2m", 0.0202, 0, 0.7145], ["In", "2m", 0.3821, 0, 0.0697], ["In", "2n", 0.2778, 0.5, 0.273], ["In", "2n", 0.3251, 0.5, 0.8337], ["S", "1e", 0.5, 0.5, 0], ["S", "2m", 0.1188, 0, 0.4578], ["S", "2m", 0.2289, 0, 0.897], ["S", "2m", 0.3767, 0, 0.3735], ["S", "2m", 0.434, 0, 0.7812], ["S", "2n", 0.0586, 0.5, 0.2107], ["S", "2n", 0.1439, 0.5, 0.6782], ["S", "2n", 0.2667, 0.5, 0.1069]], "relaxed_in": "r²SCAN+rVV10", "before_relaxation": {"source": "a calculated one from the Materials Project", "space_group": "P2/m", "cell": {"a": 12.469, "b": 3.808, "c": 15.471, "beta": 112.79}, "sites": [["Rb", "1a", 0, 0, 0], ["Rb", "2n", 0.3629, 0.5, 0.5739], ["In", "1f", 0, 0.5, 0.5], ["In", "2m", 0.0177, 0, 0.7133], ["In", "2m", 0.3828, 0, 0.0699], ["In", "2n", 0.2779, 0.5, 0.272], ["In", "2n", 0.3248, 0.5, 0.8345], ["S", "1e", 0.5, 0.5, 0], ["S", "2m", 0.1181, 0, 0.4591], ["S", "2m", 0.2311, 0, 0.8979], ["S", "2m", 0.3753, 0, 0.3716], ["S", "2m", 0.4324, 0, 0.7822], ["S", "2n", 0.0603, 0.5, 0.2125], ["S", "2n", 0.1414, 0.5, 0.6798], ["S", "2n", 0.2689, 0.5, 0.1076]]}}, "notes_on_the_results": {"notes": ["Through its 4 to 6 S, each In shares edges with 0 to 8 In, and corners with 2 to 6 In (In–S–In 101 to 180°). That count leaves out Rb.", "The relaxed crystal is itself among the listed phases, one from the Materials Project, and the Materials Project or the COD lists a sample in its space group.", "No moments survive from a start with parallel spins.", "The band gap is direct, at the zone-boundary point k = (0.5, 0.5, −0.5). The valence bands are as high at the zone-boundary point k = (0.5, 0.5, 0), to within 0.01 eV. Here k is in the reciprocal axes of the conventional cell."]}, "run_times": {"relaxation_and_ground_state": ["r²SCAN+rVV10 single point, 2 runs (27 atoms): 11 s (18 k-points, spin-polarised) and 13 s (60 k-points) on 16 vCPUs (AMD EPYC).", "r²SCAN+rVV10 relaxation (27 atoms, 18 k-points, 6 steps): 20 s on 16 vCPUs (AMD EPYC).", "r²SCAN+rVV10 single point with band energies, 3 runs (27 atoms, 18 k-points): from 10 s (bands at 10 k-points) to 23 s (bands at 56 k-points) on 16 vCPUs (AMD EPYC), summing to 48 s.", "Together these used 25 vCPU-minutes."]}}